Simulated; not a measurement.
{"formula": "KGaSi3O8", "space_group": "P-1", "property": "spin–orbit splittings at the band edges", "method": {"name": "r²SCAN with spin–orbit coupling", "program": "dft", "known_error": "In our tests on 11 semiconductors with no atom heavier than tellurium, r²SCAN's split-off energies were typically 5% under the measured ones (in Carrier and Wei, arXiv:cond-mat/0403409), while its gaps are usually too narrow, and its spin splittings have had only one test against measurement (Sakano et al., arXiv:1205.3005)."}, "notes": ["The bands, and so the gap, were made self-consistent with spin–orbit coupling, with no atom moved.", "The crystal has an inversion, which with time reversal keeps every level twofold, so no band's spins are split.", "Coordinates of k are in the reciprocal axes of the conventional cell.", "The remaining notes are on the crystal's structure and ground state.", "The gap in r²SCAN is typically 20 to 30% too narrow, by our tests."], "structure": {"cell": {"a": 7.299, "b": 7.658, "c": 8.026, "alpha": 113.03, "beta": 104.66, "gamma": 103.25}, "sites": [["K", "2i", 0.1384, 0.2907, 0.271], ["Ga", "2i", 0.2123, 0.8249, 0.2003], ["Si", "2i", 0.24, 0.1903, 0.8273], ["Si", "2i", 0.3338, 0.5933, 0.8318], ["Si", "2i", 0.355, 0.8167, 0.5892], ["O", "2i", 0.0289, 0.1353, 0.8554], ["O", "2i", 0.2052, 0.6747, 0.9571], ["O", "2i", 0.253, 0.7043, 0.3536], ["O", "2i", 0.2548, 0.9819, 0.6821], ["O", "2i", 0.2666, 0.3464, 0.7365], ["O", "2i", 0.2853, 0.6322, 0.6428], ["O", "2i", 0.4012, 0.0834, 0.3211], ["O", "2i", 0.4215, 0.2984, 0.0434]], "relaxed_in": "r²SCAN", "starting_structure": "a guess, made by putting other elements into another crystal's structure, and relaxing or resizing it with learned potentials"}, "values": {"r²SCAN_gap_without_the_coupling_eV": 5.32, "r²SCAN_gap_with_the_coupling_eV": 5.33, "valence_top_at": "zone-boundary point k = (0.5, 0, −0.5)", "conduction_bottom_at": "Γ", "valence_spin_splitting_meV": 0, "valence_spin_splitting_coefficient_α_eV_Å": 0, "conduction_spin_splitting_meV": 0, "conduction_spin_splitting_coefficient_α_eV_Å": 0}, "ground_state": {"method": "r²SCAN", "program": "dft", "energy_above_hull_meV_per_atom": 0, "magnetic_order": "none"}, "notes_on_the_results": {"notes": ["Without the coupling, neither edge is a threefold level that lies clear of the other bands, so no split-off energy is given."]}, "run_times": {"this_property": ["r²SCAN+SOC single point with band energies (26 atoms, 36 k-points, with a search for the band edges over many further k-points): 30 s on 16 vCPUs (Intel Xeon)."]}}